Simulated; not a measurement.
{"material": "amorphous SiO₂/largely crystalline HfO₂ with an oxide layer of 75% Li and 25% Th", "family": "dipole layers between amorphous silica and largely crystalline hafnia", "design": {"dopant": "Th", "codopant": "Li", "share": 75}, "added_cations_1e14_per_cm2": {"Li": 5.44, "Th": 1.81}, "method": "Learned potentials made this structure. NEP89 quenched the two films, and PET-MAD relaxed them, and then, with every mass set to 25 u, melted the middle of the stack at 5000 K, held it at 3200 K for 4.5 ps, cooled it to 1400 K in 9 ps and then to 100 K, and relaxed it. r²SCAN at 500 eV (PAW, Γ point, dipole correction) then relaxed it for up to 12 steps, towards 0.12 eV/Å. Atoms tagged 0 stayed where the potentials put them, and those tagged 2 moved as one body. The undoped stacks' and crystalline oxides' values were calculated beforehand in the DFT code, with the same PAW files. A threshold shift is the vacuum step of a blank, which is the same stack with a layer of HfO₂, less this stack's.", "check_against_measurements": "This method missed its check: for six elements, differences between mean shifts were 0.32 V off, where 0.25 was allowed and predicting no change gives 0.44. That supports a large change's direction, and not its size. The other quantities are unchecked. No measured shift was compared for Li. No measured shift was compared for Th.", "limits": "There is no silicon channel, gate metal or fixed charge, and the layer was put at the interface by hand. The potentials have no explicit long-range electrostatics. PET-MAD's energies favour large dipoles more than r²SCAN's do, so it probably exaggerates differences between layers. The slab's free faces can set its gap. The melt's height is fixed by an assumed volume for each oxide, which the added thickness mostly repeats.", "note": "This is one small glass. Its step scatters from glass to glass by 0.6 to 1.2 V, depending on the layer, so only the mean of many is a prediction. A state's shares are as the DFT code divides it among the atoms, and another division would give other shares.", "zero_of_the_shifts": "The blank only adds HfO₂ to HfO₂, which should shift nothing, yet its vacuum step lies 0.26 ± 0.05 V from that of the stack with no layer, for an unknown cause. So the zero of these shifts is unsure by about that much, and those from the blank were mostly more negative than the measured ones.", "threshold_shift_of_all_cells_V": {"mean": -0.895, "standard_error": 0.072, "cells": 128, "mean_from_the_stack_with_no_layer": -0.631}, "r2SCAN": {"vacuum_step_hafnia_less_silica_eV": -0.754, "slab_gap_eV": 3.996, "highest_filled_state_shares": {"O": 0.93, "Si": 0.05, "Hf": 0.0, "Li": 0.01, "Th": 0.0}, "lowest_empty_state_shares": {"O": 0.43, "Si": 0.0, "Hf": 0.57, "Li": 0.0, "Th": 0.0}, "threshold_shift_V": -0.863, "largest_force_left_eV_per_angstrom": 0.084, "dopants": {"Li": {"effective_coordination_number": 3.08, "oxygen_bond_angstrom": 1.952, "share_of_its_oxygens_on_Si": 0.71, "share_of_its_oxygens_on_Hf": 0.29}, "Th": {"effective_coordination_number": 6.06, "oxygen_bond_angstrom": 2.365, "share_of_its_oxygens_on_Si": 0.73, "share_of_its_oxygens_on_Hf": 0.36}}, "Si_O_Si_bridges": 40, "oxygens_on_one_Si": 16, "O_O_bonds": 0}, "structure_from_the_learned_potentials": {"cell_angstrom": [10.5, 10.5, 28.0], "elements": "O O O O Si O Si O O O O O Si O O Si Si Si O Si Si O O O Si O Si O O Si O O O Si O O O O O Si Si O O Si O O O O O Si Si O O O O O O Si Si O Si O O O Si Si O O Si O O Si O O Hf Hf O O O O O O O O O Hf Hf O Hf O Hf Hf Hf Hf O O Hf O Hf O O O O O O O O Hf Hf O Hf Hf Hf O O O Hf O O O O O O Hf O Hf O O O O O O Hf Hf O O O Hf O O O O Hf Hf Li Li Li Th Li O O Th Li O O Li O O O", "tags": "101100001101111010111001000011101101111100010001011101000000111001010010112112121122211212111222212212111212222211222221211211111212212111122212111111111111111", "positions_angstrom": [[3.512, 8.382, 10.311], [8.443, 6.073, 7.825], [4.86, 6.118, 10.469], [8.752, 7.862, 13.047], [9.724, 2.888, 8.306], [2.887, 0.908, 8.011], [4.263, 3.494, 6.979], [10.034, 6.24, 5.815], [0.657, 9.125, 10.193], [2.352, 0.215, 12.257], [4.219, 4.968, 6.312], [9.95, 6.517, 10.179], [3.541, 1.768, 9.268], [5.978, 7.335, 12.659], [3.109, 2.754, 13.243], [7.697, 0.242, 5.836], [2.302, 1.818, 12.179], [8.454, 5.959, 6.192], [7.062, 1.712, 10.865], [6.608, 4.735, 14.149], [5.154, 6.018, 12.09], [3.634, 6.554, 8.174], [2.22, 6.694, 6.009], [9.218, 0.34, 11.721], [1.938, 1.7, 6.924], [7.77, 4.581, 5.602], [6.352, 8.117, 6.096], [4.83, 7.526, 5.951], [7.626, 5.175, 10.031], [6.016, 0.435, 10.768], [8.948, 3.062, 11.762], [3.028, 2.708, 6.223], [8.893, 8.761, 8.902], [8.965, 5.563, 9.295], [8.655, 2.882, 7.119], [9.309, 1.851, 9.479], [6.918, 8.762, 14.716], [3.767, 5.667, 12.798], [2.611, 2.252, 10.554], [8.694, 1.634, 10.969], [7.491, 9.409, 8.479], [9.236, 10.458, 5.393], [0.541, 7.594, 7.91], [7.728, 9.136, 16.131], [6.641, 9.567, 5.364], [3.904, 3.24, 8.571], [10.012, 4.357, 8.941], [6.733, 9.808, 9.834], [6.643, 8.289, 7.679], [3.501, 6.928, 9.781], [10.361, 3.556, 12.404], [5.491, 10.432, 12.165], [7.672, 0.173, 7.47], [0.809, 7.038, 12.376], [0.144, 10.117, 7.677], [0.609, 8.67, 5.509], [5.844, 3.1, 6.808], [0.024, 8.908, 8.758], [0.727, 7.261, 6.31], [7.322, 1.73, 5.284], [0.776, 6.147, 11.054], [6.208, 4.782, 12.522], [2.147, 6.05, 10.16], [1.306, 0.767, 5.752], [0.179, 10.134, 6.047], [7.292, 7.574, 13.609], [0.671, 2.4, 7.725], [7.293, 3.351, 14.556], [3.73, 6.478, 6.576], [7.495, 7.1, 5.55], [4.787, 0.981, 9.833], [7.357, 3.101, 6.19], [7.419, 6.535, 18.124], [2.136, 2.486, 18.471], [7.37, 7.174, 22.288], [0.176, 9.627, 16.235], [2.238, 4.933, 18.145], [8.517, 1.925, 22.716], [5.229, 4.913, 14.941], [8.844, 3.676, 20.903], [9.719, 2.274, 19.125], [6.663, 9.037, 17.356], [3.267, 5.421, 22.713], [0.87, 3.672, 20.71], [0.831, 8.924, 22.668], [2.01, 1.704, 16.272], [5.52, 0.218, 18.008], [8.519, 8.923, 22.716], [7.847, 3.25, 18.97], [6.118, 3.677, 20.703], [5.592, 7.203, 18.444], [3.41, 4.44, 14.381], [2.264, 6.56, 16.972], [7.37, 3.675, 22.289], [3.273, 8.928, 22.712], [6.077, 8.926, 22.657], [4.709, 8.927, 21.183], [9.616, 8.845, 19.017], [9.961, 8.925, 21.194], [3.272, 1.925, 22.712], [4.797, 9.032, 19.075], [3.589, 3.675, 20.895], [6.03, 3.436, 17.503], [1.165, 0.436, 15.047], [8.647, 3.515, 17.219], [3.593, 7.175, 20.903], [3.497, 0.307, 17.357], [4.709, 1.927, 21.182], [7.373, 0.173, 22.289], [0.828, 1.926, 22.671], [9.96, 1.926, 21.195], [2.122, 3.673, 22.293], [2.405, 0.613, 18.986], [1.258, 8.229, 17.184], [8.842, 7.178, 20.898], [6.072, 5.426, 22.66], [2.122, 7.175, 22.293], [6.119, 7.173, 20.701], [0.872, 7.178, 20.709], [2.095, 5.778, 15.115], [3.592, 0.178, 20.896], [0.67, 3.083, 16.299], [0.735, 2.199, 12.445], [2.127, 0.174, 22.294], [0.434, 8.534, 14.517], [7.195, 2.353, 16.288], [7.548, 6.088, 14.39], [7.27, 1.387, 18.394], [4.485, 1.817, 19.098], [0.825, 5.429, 22.661], [3.484, 3.234, 16.187], [8.515, 5.428, 22.712], [4.706, 5.424, 21.185], [4.019, 3.683, 18.166], [6.076, 1.928, 22.656], [4.815, 5.365, 19.073], [9.666, 5.217, 19.142], [0.376, 3.858, 18.083], [5.936, 0.814, 16.086], [8.845, 0.175, 20.903], [0.871, 0.174, 20.713], [6.12, 0.174, 20.703], [9.303, 7.047, 18.224], [9.956, 5.428, 21.188], [6.351, 6.23, 9.238], [8.972, 0.259, 18.835], [3.81, 9.642, 11.565], [10.193, 6.405, 14.608], [5.797, 10.372, 14.009], [8.96, 8.017, 16.302], [0.03, 5.876, 16.888], [0.348, 9.435, 12.38], [1.964, 4.06, 9.937], [10.128, 4.388, 13.728], [4.174, 7.003, 17.07], [7.219, 3.86, 11.217], [0.696, 4.528, 11.386], [8.662, 10.485, 16.116], [0.92, 0.43, 17.655]]}, "structure_after_r2SCAN": {"cell_angstrom": [10.5, 10.5, 28.0], "elements": "O O O O Si O Si O O O O O Si O O Si Si Si O Si Si O O O Si O Si O O Si O O O Si O O O O O Si Si O O Si O O O O O Si Si O O O O O O Si Si O Si O O O Si Si O O Si O O Si O O Hf Hf O O O O O O O O O Hf Hf O Hf O Hf Hf Hf Hf O O Hf O Hf O O O O O O O O Hf Hf O Hf Hf Hf O O O Hf O O O O O O Hf O Hf O O O O O O Hf Hf O O O Hf O O O O Hf Hf Li Li Li Th Li O O Th Li O O Li O O O", "tags": "101100001101111010111001000011101101111100010001011101000000111001010010112112121122211212111222212212111212222211222221211211111212212111122212111111111111111", "positions_angstrom": [[3.546, 8.442, 10.248], [8.443, 6.073, 7.825], [4.83, 6.133, 10.362], [8.681, 7.936, 12.93], [9.724, 2.888, 8.306], [2.887, 0.908, 8.011], [4.263, 3.494, 6.979], [10.034, 6.24, 5.815], [0.647, 9.139, 10.195], [2.374, 0.211, 12.228], [4.219, 4.968, 6.312], [9.916, 6.511, 10.169], [3.554, 1.76, 9.248], [5.912, 7.368, 12.502], [2.996, 2.764, 13.22], [7.697, 0.242, 5.836], [2.279, 1.803, 12.12], [8.454, 5.959, 6.192], [7.039, 1.733, 10.804], [6.506, 4.768, 14.001], [5.085, 6.046, 11.975], [3.634, 6.554, 8.174], [2.22, 6.694, 6.009], [9.139, 0.348, 11.718], [1.938, 1.7, 6.924], [7.77, 4.581, 5.602], [6.352, 8.117, 6.096], [4.83, 7.526, 5.951], [7.594, 5.172, 10.004], [6.011, 0.442, 10.736], [8.93, 3.09, 11.661], [3.028, 2.708, 6.223], [8.892, 8.753, 8.885], [8.948, 5.546, 9.289], [8.655, 2.882, 7.119], [9.314, 1.817, 9.447], [6.785, 8.78, 14.555], [3.676, 5.717, 12.648], [2.65, 2.26, 10.534], [8.668, 1.636, 10.926], [7.491, 9.409, 8.479], [9.236, 10.458, 5.393], [0.541, 7.594, 7.91], [7.592, 9.185, 15.947], [6.641, 9.567, 5.364], [3.904, 3.24, 8.571], [10.012, 4.357, 8.941], [6.745, 9.798, 9.841], [6.643, 8.289, 7.679], [3.49, 6.985, 9.743], [10.36, 3.54, 12.29], [5.46, 10.474, 12.131], [7.672, 0.173, 7.47], [0.764, 7.051, 12.333], [0.144, 10.117, 7.677], [0.609, 8.67, 5.509], [5.844, 3.1, 6.808], [0.024, 8.908, 8.758], [0.727, 7.261, 6.31], [7.322, 1.73, 5.284], [0.762, 6.163, 11.01], [6.105, 4.799, 12.384], [2.129, 6.124, 10.121], [1.306, 0.767, 5.752], [0.179, 10.134, 6.047], [7.215, 7.616, 13.454], [0.671, 2.4, 7.725], [7.176, 3.362, 14.329], [3.73, 6.478, 6.576], [7.495, 7.1, 5.55], [4.814, 0.974, 9.762], [7.357, 3.101, 6.19], [7.267, 6.577, 17.873], [1.994, 2.538, 18.209], [7.173, 7.249, 21.987], [0.018, 9.641, 16.102], [2.106, 5.004, 17.927], [8.321, 1.999, 22.415], [5.138, 4.981, 14.8], [8.647, 3.75, 20.602], [9.547, 2.352, 18.831], [6.528, 9.091, 17.167], [3.07, 5.495, 22.413], [0.673, 3.746, 20.41], [0.634, 8.998, 22.368], [1.861, 1.734, 15.96], [5.374, 0.288, 17.747], [8.322, 8.997, 22.416], [7.694, 3.418, 18.642], [5.921, 3.751, 20.403], [5.44, 7.28, 18.167], [3.305, 4.527, 14.253], [2.12, 6.66, 16.803], [7.173, 3.749, 21.989], [3.076, 9.002, 22.412], [5.88, 9.0, 22.357], [4.512, 9.001, 20.882], [9.405, 8.96, 18.722], [9.764, 8.999, 20.893], [3.076, 1.999, 22.411], [4.578, 9.114, 18.786], [3.392, 3.749, 20.594], [5.915, 3.484, 17.256], [0.927, 0.442, 14.786], [8.513, 3.586, 16.9], [3.397, 7.25, 20.602], [3.339, 0.381, 17.03], [4.512, 2.001, 20.882], [7.176, 0.248, 21.989], [0.632, 2.0, 22.37], [9.764, 2.0, 20.894], [1.926, 3.748, 21.992], [2.272, 0.647, 18.679], [1.119, 8.318, 17.142], [8.645, 7.252, 20.597], [5.876, 5.5, 22.359], [1.926, 7.249, 21.993], [5.923, 7.248, 20.401], [0.675, 7.252, 20.408], [1.987, 5.848, 14.963], [3.396, 0.252, 20.595], [0.563, 3.139, 16.052], [0.691, 2.15, 12.288], [1.93, 0.248, 21.994], [0.397, 8.49, 14.458], [7.091, 2.338, 16.043], [7.466, 6.113, 14.217], [7.117, 1.469, 18.114], [4.324, 1.854, 18.807], [0.628, 5.503, 22.361], [3.358, 3.294, 15.984], [8.318, 5.502, 22.412], [4.51, 5.498, 20.884], [3.878, 3.735, 17.923], [5.88, 2.002, 22.356], [4.657, 5.448, 18.787], [9.442, 5.229, 18.859], [0.259, 3.9, 17.837], [5.791, 0.829, 15.816], [8.649, 0.249, 20.603], [0.674, 0.248, 20.413], [5.924, 0.248, 20.402], [9.149, 7.113, 18.008], [9.76, 5.502, 20.888], [6.357, 6.274, 9.194], [8.753, 0.372, 18.562], [3.821, 9.62, 11.575], [10.088, 6.389, 14.43], [5.646, 10.426, 13.978], [8.821, 8.078, 16.118], [-0.083, 5.957, 16.695], [0.313, 9.508, 12.396], [2.139, 4.131, 9.975], [10.122, 4.339, 13.627], [4.029, 7.099, 16.791], [7.153, 3.825, 11.144], [0.742, 4.532, 11.327], [8.505, 10.543, 15.906], [0.769, 0.538, 17.374]]}, "run_times": ["melt and quench of 2 cells with the learned potential PET-MAD, 64 runs (159 atoms): 2,558 to 6,768 s each on 4 vCPUs (AMD EPYC, Intel Xeon).", "r²SCAN relaxation, 128 runs (159 atoms): 116 to 1,027 s each on 16 vCPUs (AMD EPYC, Intel Xeon).", "HSE06 single point, 4 runs (159 atoms): 545 to 753 s each on 16 vCPUs (Intel Xeon)."]}